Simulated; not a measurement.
{"formula": "CuIr2O6", "space_group": "P4_2/mnm", "property": "surface energy and work function", "of": {"face": "(1 0 1)", "termination": "half a plane of Cu, with O at 0.13 Å beneath it as cut"}, "method": {"name": "r²SCAN on a slab", "program": "dft", "known_error": "In our r²SCAN tests on four faces of Fe and Ni, work functions were 0.25 to 1.0 eV too low, and Fe's mean surface energy matched measurement; other magnets' are untested."}, "notes": ["The slab was started in the crystal's magnetic order, and no other was tried at the face.", "The surface stress is rough: in our test on one face of a metal, it went from 0.8 to 1.9 N/m with the mesh and the thickness.", "The moments are sizes, for each element's outermost atoms, however deep those lie. Each is within a sphere whose radius is about 0.4 of its atom's shortest bond, so a change in that bond at the face changes the value by that alone.", "The cut leaves half of one plane on each side, and a face that ends in a whole plane can have very different values.", "The cut breaks 13.0 Cu–O (1.96 to 2.01 Å) and 8.6 Ir–O (1.97 Å) bonds per nm², for the two new faces together.", "The slab is bare and stoichiometric. A learned potential (PET-OMat) chose its cut and starting positions, from which r²SCAN relaxed it. A reconstruction may have been missed, and no other thickness was tried.", "The values leave out spin–orbit coupling.", "The remaining notes are on the crystal's structure and ground state.", "Without a U, r²SCAN can turn an insulating oxide or halide with moments into a metal.", "r²SCAN can give a metal moments that are too large, or that the real one lacks, and can choose the wrong order."], "caution": "Some of these results are doubtful; see the notes after them.", "structure": {"cell": {"a": 4.479, "c": 9.284}, "sites": [["Cu", "2a", 0, 0, 0], ["Ir", "4e", 0, 0, 0.3327], ["O", "4f", 0.3095, 0.3095, 0], ["O", "8j", 0.3028, 0.3028, 0.3314]], "relaxed_in": "r²SCAN", "starting_structure": "a guess, made by putting other elements into another crystal's structure, and relaxing or resizing it with learned potentials", "slab": {"atoms": 72, "thickness_A": 16.1, "surface_cell": {"a": 4.5, "b": 10.29, "gamma": 90.0}}}, "values": {"surface_energy_J_per_m2": 1.58, "work_function_eV": 6.36, "tensile_surface_stress_averaged_over_directions_N_per_m": -1.1, "outer_atoms_move_out_from_slab_middle_A": {"Cu": -0.53}, "moment_within_spheres_of_topmost_atoms_μB": {"Cu": 0.22}, "their_moment_within_spheres_in_the_crystal_μB": {"Cu": 0.79}}, "ground_state": {"method": "r²SCAN", "program": "dft", "energy_above_hull_meV_per_atom": 0, "magnetic_order": "antiferromagnetic"}, "notes_on_the_results": {"notes": ["Relaxing moves O atoms by up to 1.3 Å, so the values are of a face that has rearranged, and may no longer end as it was cut.", "Another cut of this face gives 1.65 J/m², as the mean of its two sides.", "The remaining notes are on the crystal's structure and ground state.", "In its magnetic order, a distortion strains the crystal by up to 0.4% and shifts atoms by up to 0.03 Å, which is averaged out in the structure that is given."]}, "run_times": {"this_property": ["The learned potential PET-OMat, first guess at the structure, which DFT may not use (36 atoms): 11 s on 4 vCPUs (AMD EPYC).", "The learned potential PET-OMat, screening and relaxations of candidate slabs, 5 runs: from 7 s (at most 96 atoms) to 5.8 min (at most 141 atoms, 3 faces) on 16 vCPUs (AMD EPYC), summing to 15 min.", "r²SCAN relaxation in a fixed cell, 5 runs (spin-polarised, cell with vacuum): from 12 min (108 atoms, 20 k-points, 7 steps) to 25 min (72 atoms, 36 k-points, 13 steps) on 16 vCPUs (AMD EPYC), summing to 85 min.", "r²SCAN single point, 8 runs (spin-polarised): from 1.8 min (36 atoms, 630 k-points) to 15 min (108 atoms, 42 k-points, cell with vacuum) on 16 vCPUs (AMD EPYC), summing to 71 min.", "Together these used 46 vCPU-hours.", "These runs were for 5 cuts of its faces together."]}}